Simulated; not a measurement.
{"formula": "AgBiCr2O8", "space_group": "I-4", "property": "Seebeck coefficient against doping and temperature", "of": {"carriers": "holes"}, "method": {"name": "Boltzmann equation at a constant relaxation time, on HSE06's bands with spin–orbit coupling, as our own script fitted them to its levels and r²SCAN's", "program": "The DFT code and BoltzTraP2 26.3.1"}, "notes": ["BoltzTraP2 interpolated the bands from 189 k-points that symmetry leaves distinct, and misses further points near the edges by about 1 meV.", "Each mass is that of one parabolic band with as many holes and the same conductivity or Seebeck coefficient.", "The values without an axis are for grains of all orientations side by side.", "While one sign of carrier conducts, the coefficient depends on how the relaxation time changes with energy, and not on its length. The second set of values has scattering in proportion to the density of states, which in doped crystals missed measurements by more, nearly always falling short, and sometimes had the wrong sign.", "Doping only moves the Fermi level in the static crystal's bands, which is crude at 10²¹ per cm³. Phonon drag and polarons are left out, and whether the crystal can be so doped or so heated isn't calculated.", "The remaining notes are on the crystal's structure and ground state.", "The gap in r²SCAN is typically 20 to 30% too narrow, by our tests.", "With spin–orbit coupling a gap in r²SCAN is usually too narrow, so it needn't be nearer the real one than the gap without."], "caution": "Some of these results are doubtful; see the notes after them.", "structure": {"cell": {"a": 5.069, "c": 11.626}, "sites": [["Ag", "2a", 0, 0, 0], ["Bi", "2c", 0, 0.5, 0.25], ["Cr", "2b", 0, 0, 0.5], ["Cr", "2d", 0, 0.5, 0.75], ["O", "8g", 0.1232, 0.2398, 0.4201], ["O", "8g", 0.1295, 0.7435, 0.8259]], "relaxed_in": "r²SCAN", "starting_structure": "a measured one from the Crystallography Open Database"}, "values": {"net_doping_per_cm3": [1e+18, 1e+19, 1e+20, 1e+21], "seebeck_coefficient_microvolt_per_K": {"300 K": [754, 556, 358, 167], "600 K": [820, 622, 423, 226], "900 K": [853, 654, 456, 258]}, "seebeck_coefficient_with_scattering_by_density_of_states_microvolt_per_K": {"300 K": [707, 508, 312, 134], "600 K": [797, 598, 400, 208], "900 K": [837, 639, 441, 244]}, "seebeck_coefficient_by_axis_microvolt_per_K": {"a": {"300 K": [757, 559, 361, 170], "600 K": [820, 622, 424, 226], "900 K": [851, 653, 455, 256]}, "c": {"300 K": [729, 531, 333, 142], "600 K": [815, 617, 419, 227], "900 K": [866, 668, 470, 275]}}, "conductivity_over_relaxation_time_1e18_per_ohm_m_s": {"300 K": [0.0048, 0.048, 0.48, 4.2], "600 K": [0.0032, 0.032, 0.32, 3.0], "900 K": [0.0024, 0.024, 0.24, 2.3]}, "conductivity_over_relaxation_time_by_axis_1e18_per_ohm_m_s": {"a": {"300 K": [0.0065, 0.065, 0.64, 5.6], "600 K": [0.0043, 0.043, 0.43, 4.0], "900 K": [0.0033, 0.033, 0.33, 3.1]}, "c": {"300 K": [0.0016, 0.016, 0.16, 1.2], "600 K": [0.00092, 0.0092, 0.091, 0.83], "900 K": [0.00072, 0.0072, 0.071, 0.68]}}, "fermi_level_below_the_valence_band_top_eV": {"300 K": [-0.17, -0.11, -0.05, 0.01], "600 K": [-0.4, -0.28, -0.16, -0.04], "900 K": [-0.64, -0.47, -0.29, -0.1]}, "conductivity_mass_in_electron_masses": {"300 K": [5.8, 5.8, 5.9, 6.8], "600 K": [8.8, 8.8, 8.9, 9.5], "900 K": [12, 12, 12, 12]}, "seebeck_mass_in_electron_masses": {"300 K": [7.5, 7.5, 7.5, 7.1], "600 K": [6.3, 6.3, 6.2, 6.0], "900 K": [5.4, 5.4, 5.4, 5.2]}, "highest_power_factor_over_relaxation_time_1e10_W_per_m_K2_s": {"300 K": 12, "600 K": 15, "900 K": 15}, "doping_at_that_power_factor_per_cm3": {"300 K": 8e+20, "600 K": 1e+21, "900 K": 1e+21}, "seebeck_coefficient_at_that_power_factor_microvolt_per_K": {"300 K": 182, "600 K": 226, "900 K": 258}, "gap_of_these_bands_eV": 2.28}, "ground_state": {"method": "r²SCAN", "program": "dft", "energy_above_hull_meV_per_atom": 0, "magnetic_order": "none"}, "notes_on_the_results": {"notes": ["The holes are so heavy that they may hop rather than move in bands, which the calculation assumes.", "The bands are r²SCAN's, corrected by a fit to HSE06's own levels at 38 k-points. Near the edges the fit misses a point that is left out of it by about 3 meV, on average.", "The bands have a gap of 2.28 eV, against a gap of 1.36 eV in r²SCAN with spin–orbit coupling.", "Within 0.3 eV of their top, the valence bands have maxima at a point near k = (0.14, 0.37, 0.01) (4 valleys, with one spin), at the zone-boundary point k = (0, 0, 1) (one valley, with one spin, 0.13 eV lower), at a point near k = (0.29, 0.2, 0.01) (4 valleys, with one spin, 0.16 eV lower), at a point near k = (0.31, 0.05, 1) (4 valleys, with one spin, 0.18 eV lower) and further off at other points. Here k is in the reciprocal axes of the conventional cell. Valleys with a barrier of under 15 meV between them count as one. Where the coupling parts the spins, a valley that is named for a point may lie beside it.", "The highest power factor is sought among the dopings of 10¹⁷ to 10²¹ per cm³ that give the coefficient the carriers' own sign, and leave the Fermi level within 0.5 eV of the gap. At 600 and 900 K it is still rising at one of those limits."], "on_the_method": {"known_error": "In our only tests with gaps over 1 eV in r²SCAN, on three oxides and TiCoSb, whose gaps reach 2.2 eV, it fell short of all 14 measured coefficients, typically by a third."}}, "run_times": {"this_property": ["r²SCAN+SOC single point with band energies, 6 runs (12 atoms, 75 k-points): from 11 s (bands at 8 k-points) to 40 s (bands at 82 k-points) on 16 vCPUs (AMD EPYC), summing to 2.2 min.", "Gaussian-process model of a hybrid's correction to the bands, 3 runs: 2 to 3 s each on 4 vCPUs (AMD EPYC), summing to 7 s.", "HSE06+SOC single point with band energies, 2 runs (12 atoms, 32 k-points, light settings): 2.4 min (bands at 12 k-points) and 3.1 min (bands at 18 k-points) on 16 vCPUs (AMD EPYC).", "BoltzTraP2, band interpolation and Boltzmann transport (12 atoms, 20 bands, 189 irreducible k-points): 14 s on 4 vCPUs (AMD EPYC).", "BoltzTraP2, band interpolation and search for valleys (12 atoms, 20 bands, 189 irreducible k-points): 5 s on 4 vCPUs (AMD EPYC).", "Together these used 2.1 vCPU-hours."]}}